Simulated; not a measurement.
{"formula": "VW2Pt8", "space_group": "C2/m", "property": "Bader charges", "method": {"name": "r²SCAN, with Bader's analysis of the density", "program": "our DFT code", "known_error": "In our tests on over 100 crystals, our DFT code's and VASP's mean charges of an element differed by 0.01 e in the median, and by about 0.3 e at most, in perchlorates, where our DFT code's match a calculation with all the electrons."}, "notes": ["Sites are numbered by element in the order of the structure's list, and are given only where an element's atoms differ by 0.05 e or more.", "A Bader charge is not an oxidation state: in a salt it's usually smaller, and in an alloy it also counts how the atoms share the space.", "Our own script averages the atoms' charges, and gives any maximum of the density on a bond between two like atoms of a non-metal or metalloid to those atoms.", "The values leave out spin–orbit coupling.", "The remaining notes are on the crystal's structure and ground state.", "r²SCAN can give a metal moments that are too large, or that the real one lacks, and can choose the wrong order."], "caution": "Some of these results are doubtful; see the notes after them.", "values": {"mean_charges_e": null}, "structure": {"cell": {"a": 14.164, "b": 3.913, "c": 6.239, "beta": 105.82}, "sites": [["V", "2a", 0, 0, 0], ["W", "4i", 0.2761, 0, 0.3626], ["Pt", "4i", 0.0958, 0, 0.447], ["Pt", "4i", 0.1814, 0, 0.9156], ["Pt", "4i", 0.3614, 0, 0.8097], ["Pt", "4i", 0.4532, 0, 0.2663]], "relaxed_in": "r²SCAN", "starting_structure": "a calculated one from the Alexandria database"}, "ground_state": {"method": "r²SCAN", "program": "our DFT code", "energy_above_hull_meV_per_atom": 60, "magnetic_order": "antiferromagnetic"}, "notes_on_the_results": {"notes": ["A run for this analysis departs from the ground state's: a moment differs by 1.49 μB. So one of the two isn't converged, or they are in different states. For that reason its figures, which follow, don't count as the crystal's values.", "Bader charges, in e, as each element's mean: V +1.43, W +1.21 and Pt −0.48.", "Where an element's atoms differ, their charges by site are: Pt1 −0.51, Pt2 −0.44, Pt3 −0.55 and Pt4 −0.43.", "The atoms' regions have mean volumes, in Å³, of: V 9.3, W 12.8 and Pt 16.4."]}, "run_times": {"this_property": ["Our DFT code, r²SCAN single point with Bader charges, 2 runs (22 atoms, 320 k-points, spin-polarised): 3.1 to 4.2 min each on 16 vCPUs."]}}